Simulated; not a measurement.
{"formula": "Sr2LaCoMnO7", "space_group": "Cm", "property": "lattice thermal conductivity", "of": {"temperature_K": 600}, "method": {"name": "the phonons' Boltzmann equation with three-phonon, four-phonon and isotope scattering but none by electrons or spins, and wave-like tunnelling between branches, on forces from r²SCAN+U", "program": "The DFT code, phono3py 4.13 and FourPhonon 1.3, with our own scripts for the force constants", "known_error": "Our test against measurement left out runs that failed such a check."}, "notes": ["The crystal is taken as perfectly ordered, and any mixing of its elements on one kind of site, as in a solid solution, would usually lower the conductivity, and greatly if their masses differ widely.", "The forces are those of the ferromagnetic state that was calculated, at 0 K. Heat that the spins carry is left out, and so is their scattering of phonons. That scattering would lower the lattice's part, above all where the spins are disordered. In r²SCAN+U the crystal has no gap, or one of under 0.1 eV. Heat that electrons carry, which is most of a good metal's, is left out, and so is their scattering of phonons. In our test, InAs, InSb and black phosphorus, whose calculated gaps are under 0.1 eV, came within 13% of their measured conductivities. Cu, TiC and θ-TaN came within 15% of the lattice's part in published calculations that have that scattering, but W was 4 times as high. Al was about 2 to 3.5 times as high as published even without it. TiN, HfN, TaC and NbC, which were checked for their high values, were 4 to 9 times as high as published lattice parts.", "An element's sites are numbered in the order in which the structure lists them.", "The supercells' electrons are smeared by 0.2 eV, which weakens any anomaly that comes from the Fermi surface.", "Wavevectors q are in the reciprocal axes of the conventional cell.", "The remaining notes are on the crystal's structure and ground state.", "r²SCAN+U can choose the wrong magnetic order, or give one to a crystal that really has none.", "With a U, an order of the d orbitals can distort a crystal far more than it really does."], "caution": "Some of these results are doubtful; see the notes after them.", "structure": {"cell": {"a": 5.441, "b": 5.433, "c": 10.364, "beta": 105.11}, "sites": [["Sr", "2a", 0, 0, 0], ["Sr", "2a", 0.1777, 0, 0.3601], ["La", "2a", 0.3648, 0, 0.7256], ["Co", "2a", 0.7765, 0, 0.5532], ["Mn", "2a", 0.584, 0, 0.1693], ["O", "2a", 0.4839, 0, 0.9676], ["O", "2a", 0.6781, 0, 0.3582], ["O", "2a", 0.8749, 0, 0.7544], ["O", "4b", 0.0311, 0.2497, 0.5629], ["O", "4b", 0.3334, 0.25, 0.1679]], "relaxed_in": "r²SCAN+U (U = 2.3 eV on Co and 1.7 eV on Mn)", "starting_structure": "a calculated one from the Alexandria database"}, "values": {"conductivity_W_per_m_K": null}, "ground_state": {"method": "r²SCAN+U", "program": "dft", "energy_above_hull_meV_per_atom": 31, "magnetic_order": "ferromagnetic", "kind_of_order_is_decided_in_this_method": false}, "notes_on_the_results": {"notes": ["Those differ slightly, which adds to the error of any difference between the runs, and can by itself fail a check.", "The conductivity isn't settled, since the fitted force constants miss the cubic forces by 26.1%, where the limit is 25%. That is a failure of the fit, which in a magnet or a metal can come of the electrons changing their state as the atoms move.", "The solution itself came to 2.55 W/(m K), as a mean over directions. That and the figures below may be far off, and count as no values. The force constants were fitted to the forces in 140 randomly displaced supercells, without the long-range forces of Born charges, which need a gap.", "By direction, the solution came to 2.84 W/(m K) along a, 2.84 along b and 2.01 along c.", "The heat capacity is 3.20 MJ/(m³ K). In displacements as large as classical thermal motion's, the cubic forces are 23% of the harmonic ones. The strongest bonds set that figure, which says little of a loosely held atom. Over all the modes, most of which carry little heat, the phonons' widths are on average 7.8% of their frequencies. Four-phonon collisions make 10% of the scattering of those that carry the heat.", "Half of the heat is carried by phonons below 81 cm⁻¹, and nine tenths below 408, in a spectrum that reaches 676. Half is carried by free paths of over 5.7 nm, in modes that hold 1.1% of the heat capacity. Half is carried by phonons that are faster than 3.3 km/s, and half by those that live longer than 1.9 ps. These medians follow whichever modes still carry the heat, so more scattering can raise them.", "By frequency, in steps of 50 cm⁻¹ from zero, the shares of the heat are 27, 33, 9, 3, 4, 4, 5, 4, 4 and 3%, with 4% above 500. By branch, counted from the lowest at each wavevector, the first 6 carry 17, 23, 17, 3, 4 and 1%, and the other 30 together 35%.", "These are the 8 modes with the largest shares of the heat on this mesh of 810 wavevectors, each with its number of equivalent wavevectors, its frequency, speed and lifetime, and their joint share: branch 1 at q = (0, 0, 1/5), ×2, 25 cm⁻¹, 3.7 km/s, 27 ps, 2.7%; branch 2 at q = (0, 0, 1/5), ×2, 25 cm⁻¹, 3.8 km/s, 25 ps, 2.6%; branch 3 at q = (0, 1/9, 1/5), ×4, 61 cm⁻¹, 6.0 km/s, 5.5 ps, 2.6%; branch 3 at q = (1/9, 0, 0), ×2, 45 cm⁻¹, 6.2 km/s, 7.1 ps, 2.1%; branch 3 at q = (1/9, 0, −1/5), ×2, 52 cm⁻¹, 6.0 km/s, 7.3 ps, 2.0%; branch 1 at q = (0, 1/9, 0), ×2, 22 cm⁻¹, 3.4 km/s, 18 ps, 1.6%; branch 3 at q = (0, 1/9, 0), ×2, 43 cm⁻¹, 6.0 km/s, 5.7 ps, 1.6%; branch 3 at q = (1/9, 1/9, 0), ×4, 60 cm⁻¹, 5.9 km/s, 3.2 ps, 1.5%. The modes nearest Γ also stand for the longer waves that the mesh misses, so their shares, and those of the lowest frequencies, depend on the mesh.", "It would be 9% higher without four-phonon scattering, the same with one isotope of each element, and 2% lower by relaxation times, which treat every collision as resisting the flow. Tunnelling between modes gives 33% of it, or 0.84 W/(m K), which is left out of the shares of the heat above. Our own correction for the longest sound waves, which phono3py's mesh samples poorly, gives 8% of the conductivity. In grains of 100 nm, whose walls scatter every phonon, it is 2.33 W/(m K), or 91% as much. That includes 0.84 W/(m K) of tunnelling, which was calculated again with the walls' scattering added to the modes' widths. Of the heat in those grains, tunnelling aside, half is carried below 92 cm⁻¹ and nine tenths below 426, and the lowest three branches carry 51%. With tunnelling, the conductivity within such a grain is 2.65 W/(m K) along a, 2.65 along b and 1.73 along c. Tunnelling isn't calculated again for the mean values without four-phonon scattering and with one isotope of each element, but is held at 0.84 W/(m K).", "By the fitted force constants, the lowest optical mode at Γ is 88 cm⁻¹, moving the atoms mostly along a, with 53% of its kinetic energy on La and 29% on Sr (17% on Sr2 and 12% on Sr1); and the lowest mode of the waves that double the cell, at q = (0, 0, 1/2), is 55 cm⁻¹, moving the atoms mostly along a, with 34% of its kinetic energy on Sr (28% on Sr2), 26% on La, 18% on O and 14% on Co. A mode can be low because its atoms are heavy, so these shares needn't show which atom is held most loosely.", "At 600 K its phonons are strongly damped. Heat then also shifts their frequencies, which is left out, and can change the value by a third or more.", "A separate calculation of its harmonic spectrum, by frozen waves, found no imaginary mode at its own wavevectors.", "The remaining notes are on the crystal's structure and ground state.", "The crystal's structure is within 0.1 Å of space group I4mm.", "The crystal's relaxation began in space group I4mm with 12 atoms in the primitive cell, and didn't keep that symmetry.", "The magnetic order is undecided, since the lowest states are too close to rank with confidence.", "The crystal comes out as a metal with its U, which suits insulators: a U favours moments, and an order of charges or orbitals that would open a gap can be missed."]}, "run_times": {"this_property": ["Drawing of randomly displaced supercells: 2 s on 4 vCPUs (AMD EPYC).", "r²SCAN+U single point, 138 runs (spin-polarised): from 76 s (36 atoms, 45 k-points) to 18 min (60 atoms, 4×4×4 k-mesh) on 16 vCPUs, summing to 12 h.", "r²SCAN+U single point, with its SCF unconverged, 8 runs (spin-polarised): from 12 min (48 atoms, 36 k-points) to 34 min (60 atoms, 42 k-points) on 16 vCPUs, summing to 2.5 h.", "r²SCAN+U single point, 7 runs (60 atoms, spin-polarised): from 18 min (3×3×3 k-mesh) to 50 min (42 k-points) on 32 vCPUs, summing to 3.2 h.", "r²SCAN+U single point, unfinished (48 atoms, 36 k-points, spin-polarised): 6.3 h on 16 vCPUs (AMD EPYC).", "phono3py and FourPhonon, phonon Boltzmann transport with three-phonon scattering and randomly sampled four-phonon processes, after a fit of force constants to given forces (12 atoms, 810 three-phonon q-points): 7.5 min on 16 vCPUs (AMD EPYC).", "Together these used 439 vCPU-hours."]}}